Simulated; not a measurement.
{"formula": "TlTaS3", "space_group": "Pnma", "property": "the gap in a hybrid that is tuned to an exact condition in this crystal", "method": {"name": "an optimally tuned hybrid, starting from the crystal as relaxed in r²SCAN", "program": "Our DFT code; Quantum ESPRESSO 7.5 and the patched development version 8.0dev_s227 for the tuning; Wannier90 4.0.3", "run_in": "an optimally tuned hybrid with spin–orbit coupling", "in_general": "It is a PBE-based variant of Wing et al.'s hybrid (arXiv:2012.03278). Exact exchange has a share 1/ε∞ at long range. At short range it is tuned until removing an electron from a valence Wannier function costs its level's depth. Elements beyond Ni bring spin–orbit coupling. On 16 simple solids' measured cells, ours missed measured gaps by 0.13 eV on average, 0.4 at worst, allowing for omitted zero-point motion. Quantum ESPRESSO gives the energies, Wannier90 the function, pydefect the images' term and our DFT code the bands. Our own scripts find the share and the function's level and spread, and take spin–orbit coupling and off-mesh edges from a simpler hybrid.", "caveats": ["With r²SCAN's permittivity in place of a hybrid's, this version's gaps lay 0.1 eV under the published method's on average in 16 solids, and 0.3 eV under at most."]}, "notes": ["The crystal as relaxed in r²SCAN was calculated, with no atom moved, in a hybrid based on PBE whose share of exact exchange changes smoothly with the distance between electrons, from one value to another, and is half-way at 1.3 Å. That distance, set by a range parameter of 0.2 per bohr, is held fixed. Quantum ESPRESSO and Wannier90 tuned the share, and our DFT code gave the bands.", "The share at short range was tuned on a Wannier function of the topmost isolated valence bands (10 per formula unit). Of the functions nearest to S, which make up 90% of the levels near the valence top, it had the highest mean level in a first trial. Its centre is 0.35 Å from S, and its spread is 2.79 Å².", "None of the solids behind this hybrid's stated error has an element beyond Ba, so its error here may be larger."], "caution": "Some of these results are doubtful; see the notes after them.", "values": {"band_gap_by_the_optimally_tuned_hybrid_in_eV": 1.17, "excess_of_the_least_direct_gap_over_the_band_gap_by_the_optimally_tuned_hybrid_in_eV": 0.01, "tuned_share_of_exact_exchange_at_short_range_in_%": 21.1, "spread_of_the_Wannier_function_that_it's_tuned_on_in_Å²": 2.79}, "structure": {"cell": {"a": 9.34, "b": 3.519, "c": 14.456}, "sites": [["Tl", "4c", 0.0253, 0.25, 0.1726], ["Ta", "4c", 0.3389, 0.25, 0.9305], ["S", "4c", 0.2461, 0.25, 0.7875], ["S", "4c", 0.3082, 0.25, 0.5], ["S", "4c", 0.479, 0.25, 0.0982]], "relaxed_in": "r²SCAN", "starting_structure": "a measured one from the Crystallography Open Database"}, "notes_on_the_results": {"notes": ["At long range the share is 10.7%, the inverse of the electronic permittivity, which by perturbation theory in r²SCAN is 9.33, the mean of the principal values 7.55, 8.00 and 12.43. One share is a rough description of screening that differs so much by direction.", "In exact theory, taking an electron out of the highest filled level costs just that level's depth. A solid's bands are too spread out to show whether a hybrid obeys this, so it is asked of the function. In a cell of 60 atoms, with 0.18 eV added for the hole's periodic images, taking the electron out cost 0.02 eV more than the depth at a share of 20%, and 0.05 eV less than the depth at a share of 24%. A straight line through those gives the tuned share, 21.1%. An error of a tenth in the images' term would move that by 1.0 points.", "Band gap in the tuned hybrid, with spin–orbit coupling: 1.17 eV, indirect, from a point near k = (0.08, 0, 0) to a point near k = (0.25, 0, 0). At their nearest, the two edges' k-points lie 0.11 Å⁻¹ apart. The least direct gap is 1.18 eV, at a point near k = (0.17, 0, 0). Without the coupling the band gap is the same. The change that the coupling makes was found on a coarser k-mesh. Here k is in the reciprocal axes of the conventional cell."]}, "run_times": {"this_calculation": ["Our DFT code, r²SCAN DFPT permittivity and Born charges with their ground state (20 atoms, 84 k-points, 384-point k-mesh for the density and further k-points of its own for the field's response): 3.4 min on 16 vCPUs (AMD EPYC).", "pydefect, image-charge correction: 2 s on 4 vCPUs (AMD EPYC).", "Our DFT code, PBE-based global hybrid single point (20 atoms, 32 k-points): 98 s on 32 vCPUs (AMD EPYC).", "Our DFT code, PBE-based global hybrid single point (20 atoms, 10 k-points): 47 s on 16 vCPUs (Intel Xeon).", "Our DFT code, PBE-based global hybrid single point with band energies (20 atoms, 32 k-points, bands at 5 k-points): 2.7 min on 32 vCPUs (Intel Xeon).", "Our DFT code, PBE-based global hybrid single point with band energies (20 atoms, 10 k-points, bands at 5 k-points): 3.2 min on 16 vCPUs (Intel Xeon).", "Our DFT code, range-separated hybrid single point (20 atoms, 32 k-points): 2.1 min on 32 vCPUs (Intel Xeon).", "Our DFT code, range-separated hybrid single point (20 atoms, 10 k-points): 68 s on 16 vCPUs (Intel Xeon).", "Our DFT code, r²SCAN+SOC single point with band energies (20 atoms, 36 k-points, with a search for the band edges over many further k-points): 18 s on 16 vCPUs (AMD EPYC).", "Our DFT code, PBE-based global hybrid+SOC single point with band energies (20 atoms, 10 k-points, bands at 3 k-points): 6.5 min on 32 vCPUs (AMD EPYC)."]}}